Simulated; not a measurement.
{"subject": "Segregation of Ag in place of Cu to the coincidence interface of Al-terminated θ-CuAl2(001) with TiN(001)", "series": ["Guests in place of Cu at the coincidence interface of Al-terminated θ-CuAl2(001) with TiN(001), in which the guest changes", "Ag in place of Cu at the interfaces of CuAl2 (θ phase), in which the other material or the faces that meet changes"], "method": "Plane-wave PAW r²SCAN, at a cutoff of 510 eV, with no spin–orbit coupling, zero-point energy or entropy. The periodic cell has 136 sites and one guest for every 0.72 nm² of the interface, 8.5 Å from its images. Its size is fixed, and its second interface, whose atoms are held, is 15.1 Å away across the CuAl2. The learned potential PET-MAD proposed forms at the interface from 14 starts. r²SCAN relaxed 1 of those forms, mostly the likeliest to be lowest. The perfect crystal, in a cell of 96 sites, was searched likewise. Throughout, the perfect crystal included, the guest replaces one Cu atom. It may prefer another sort of site, which isn't compared here. A guest beside a vacancy wasn't tried, and a large one may lie lower there. Nor was it tried on the sites of the TiN or inside that, where it may lie lower. Relaxations ran to 0.015 eV/Å, looser than the program's default, on 5 k-points with a Gaussian smearing of 0.25 eV. Each energy is a single point on 35 k-points, at a smearing of 0.15 eV, with a search for lower electronic states, extrapolated to no smearing. In those the program solves a few k-points and interpolates to the rest, which isn't its default, and the search's trials take a coarser mesh. The other cells' meshes are about as dense. The other methods are such single points on r²SCAN's lowest structures, scaled to their own volume of CuAl2: PBEsol (480 eV, lengths × 1.0011) and RPBE (480 eV, lengths × 1.0199). Neighbours are an element's atoms up to 1.25 times as far as its nearest. A Bader charge is left out where the program warned that the basins are ill-defined. A segregation energy is a form's energy less that of the guest's lowest form in the perfect crystal, so a negative one means that the interface binds it. Whether the guest would dissolve or precipitate isn't tested.", "known_errors": "In our tests on 6 cases at interfaces, twice the area moved the lowest segregation energy by 0.04 eV on average (8% of the mean size, and at most 0.11 eV), and the change in the work of separation by 0.07 eV on average (8% of the mean size, and at most 0.18 eV). Harder searches on other potentials found a form over 0.05 eV lower, in the bulk or at the interface, in none of 20 random cases, and on the faces in 4 of 20. None of those tests had a compound wire or SiO2. ", "lab_check": "Too few measurements could be compared to pass or fail our segregation energies at interfaces. Against the only one, a loosely measured enthalpy at Al's interface with Al₂O₃, r²SCAN bound the guest too weakly, by 57% of the measured size.", "clean_interface": {"method": "r²SCAN", "surface_cells_of_wire_and_partner": [1, 4], "angle_between_their_shortest_lattice_vectors_deg": 0.0, "wire_strain_percent": 0, "partner_principal_strains_percent": [0.3, 0.3], "wire_thickness_A": 15.1, "partner_thickness_A": 8.5, "wire_atoms_in_a_full_layer": 12, "wire_atoms_added_at_the_interface": 0, "wires_outer_layers": [{"atoms": 8, "spacing_from_the_partners_first_layer_A": 2.02}, {"atoms": 4, "spacing_from_the_partners_first_layer_A": 3.23}], "pairs_across_the_interface": {"Al-N": {"shortest_A": 1.96, "within_2.3_A": {"pairs_per_nm2": 11.1, "mean_A": 1.96}}, "Al-Ti": {"shortest_A": 2.92, "within_3.37_A": {"pairs_per_nm2": 44.4, "mean_A": 2.97}}, "Cu-N": {"shortest_A": 3.82}, "Cu-Ti": {"shortest_A": 3.28, "within_3.5_A": {"pairs_per_nm2": 5.6, "mean_A": 3.28}}}, "work_of_separation_J_m2": 1.68, "work_of_adhesion_against_a_perfect_face_J_m2": 1.68, "work_of_parting_one_layer_within_the_wire_J_m2": 2.53, "found_by": "learned potentials' searches over translations and the number of the wire's formula units, with the lowest forms relaxed in r²SCAN. The orientation and termination were chosen, and the interface was kept sharp."}, "in_the_perfect_crystal": [{"form": "in place of Cu", "r²SCAN": {"site_without_the_guest": {"neighbours": "2 Cu at a mean 2.40 Å and 8 Al at a mean 2.56 Å", "Voronoi_volume_A3": 12.1}, "guest_to_neighbours_A": {"Cu": [2.46, 2.46], "Al": [2.65, 2.65, 2.65, 2.65, 2.65, 2.65, 2.65, 2.65]}, "guest_Voronoi_volume_A3": 13.4, "largest_move_of_the_host_A": 0.1, "guest_Bader_charge_e": -2.2}}], "at_the_interface": [{"form": "in place of Cu, 2.2 Å from the plane", "such_places_per_nm2": 5.55, "r²SCAN": {"site_without_the_guest": {"neighbours": "8 Al at a mean 2.55 Å, 1 Cu at a mean 2.51 Å and 1 Ti at a mean 3.28 Å", "Voronoi_volume_A3": 13.1}, "guest_to_neighbours_A": {"Al": [2.52, 2.52, 2.52, 2.52, 2.74, 2.75, 2.75, 2.75], "Cu": [2.58], "Ti": [3.28]}, "guest_Voronoi_volume_A3": 14.3, "largest_move_of_the_host_A": 0.11, "segregation_energy_eV": -0.25}}], "lowest_form": {"segregation_energy_eV": {"r²SCAN": -0.25, "PBEsol": -0.22, "RPBE": -0.2}, "agreement": "The methods agree on the sign. In r²SCAN, PBEsol and RPBE the interface binds the guest. They span 0.05 eV, or 20% of the largest."}, "cohesion": {"method": "The cell is parted between its two materials by 13 Å of vacuum, with a dipole correction, and relaxed. The change in the work of separation is the guest's energy on the faces less that in its lowest form at the interface (Rice and Wang's measure), so a positive one strengthens it and a negative one embrittles it. This is ideal brittle parting, with no plasticity, and it matters only as far as the guest gathers there. r²SCAN relaxed 5 of the potential's forms on the faces. The two materials stay joined at the cell's second interface.", "lab_check": "This sort missed its lab check, of the sign of a guest's effect on adhesion. With the guest in the lowest form that counted on either face, r²SCAN (in some cases r²SCAN+rVV10) had the right sign in 12 of 13 cases where it lowers a measured adhesion, and in 6 of 11 where it raises one (3 of 11 before we found values on oxides' faces unsound, and stopped counting them). With the guest kept on the wire's face those were 9 of 13 and 9 of 11. Most of the measurements are loose, and a bare face can be far more reactive than a real one.", "with_the_guest_on_the_face_of_the_wire": {"form": "in place of Cu, 0.6 Å beneath the outermost plane of the face of CuAl2, though open to the vacuum", "r²SCAN": {"site_without_the_guest": {"neighbours": "8 Al at a mean 2.54 Å and 1 Cu at a mean 2.46 Å", "Voronoi_volume_A3": 13.7}, "guest_off_that_site_A": 0.37, "guest_to_neighbours_A": {"Al": [2.57, 2.57, 2.57, 2.57, 2.79, 2.8, 2.8, 2.8], "Cu": [2.73]}, "largest_move_of_the_host_A": 0.27, "change_in_work_function_eV": 0.01, "segregation_energy_eV": -0.44}, "change_in_work_of_separation_eV_per_guest": {"r²SCAN": -0.19, "PBEsol": -0.13, "RPBE": -0.18}, "at_this_coverage": {"r²SCAN": {"J_m2": -0.04, "percent_of_the_clean_work": -2.5}}, "agreement": "The methods agree on the sign. In r²SCAN, PBEsol and RPBE it lowers the work of separation of the interface. They span 0.06 eV, or 32% of the largest."}, "with_the_guest_on_the_face_of_the_other_material": {"form": "2.4 Å beyond the outermost plane of the face of TiN, with one Cu site left empty on the other face", "r²SCAN": {"site_without_the_guest": {"neighbours": "8 Al at a mean 2.54 Å and 1 Cu at a mean 2.46 Å", "Voronoi_volume_A3": 13.7}, "guest_to_neighbours_A": {"Ti": [2.89, 2.9], "N": [2.93, 2.94]}, "largest_move_of_the_host_A": 0.32, "guest_Bader_charge_e": -0.39, "change_in_work_function_eV": 0.95, "segregation_energy_eV": 1.81}, "change_in_work_of_separation_eV_per_guest": {"r²SCAN": 2.06, "PBEsol": 2.41, "RPBE": 1.62}, "at_this_coverage": {"r²SCAN": {"J_m2": 0.46, "percent_of_the_clean_work": 27.3}}, "agreement": "The methods agree on the sign. In r²SCAN, PBEsol and RPBE it raises the work of this parting, which isn't the easiest. They span 0.79 eV, or 33% of the largest."}}, "structure": {"about": "The lowest form at the interface, relaxed in r²SCAN, in Å, from the guest outwards. The interface is normal to z.", "cell": [[6.001, 6.001, 0.0], [-6.001, 6.001, 0.0], [0.0, 0.0, 23.593]], "atoms": "Ag 0.00 0.00 0.00; Al 1.58 -1.53 1.23; Al -1.55 -1.56 1.23; Al 1.52 1.59 1.23; Al -1.58 1.53 1.23; Cu 0.01 0.00 -2.58; Al -2.10 -0.95 -1.49; Al -0.95 2.11 -1.48; Al 0.95 -2.11 -1.49; Al 2.11 0.96 -1.48; Ti 0.00 0.01 3.28; N 1.50 -1.49 3.18; N -1.50 -1.49 3.18; N -1.50 1.51 3.18; N 1.50 1.51 3.18; Cu 3.00 -3.00 -0.05; Cu -3.00 -3.00 -0.05; Al -0.95 -3.95 -1.43; Al -3.95 0.96 -1.43; Al 0.95 3.96 -1.44; Al 3.96 -0.95 -1.44; Al -0.95 -2.05 -3.78; Al -2.05 0.96 -3.78; Al 2.06 -0.95 -3.78; Al 0.96 2.05 -3.78; Ti 0.00 -3.00 3.28; Ti 3.01 0.01 3.28; Ti -3.01 0.01 3.28; Ti 0.00 3.02 3.28; Al 1.45 -4.44 1.20; Al 4.45 1.46 1.20; Al -4.46 -1.45 1.20; Al -1.47 4.47 1.20; Cu -3.00 -2.99 -2.56; Cu 3.01 -2.99 -2.56; Cu 0.01 0.00 -4.98; N 0.00 0.01 5.32; Ti -3.00 -3.00 3.30; Ti 3.00 -3.00 3.30; Al -3.96 -0.95 -3.77; Al 0.97 -3.97 -3.78; Al -0.95 3.97 -3.77; Al 3.97 0.97 -3.78; N -1.50 -4.49 3.17; N 1.50 -4.49 3.17; N -4.50 -1.49 3.17; N 4.50 -1.49 3.18; Ti -1.49 -1.49 5.31; Ti 1.50 -1.49 5.30; Ti -1.50 1.50 5.30; Ti 1.50 1.50 5.30; Cu 6.00 0.00 -0.01; N 0.00 -2.99 5.32; N -3.00 0.01 5.33; N 3.00 0.01 5.33; N 0.00 3.01 5.33; Cu -5.99 0.00 -2.54; Cu -2.99 -2.99 -4.97; Cu -2.99 3.01 -4.97; Al -2.03 -0.96 -6.18; Al -0.96 2.04 -6.18; Al 0.97 -2.03 -6.19; Al 2.05 0.97 -6.18; N -3.00 -2.99 5.33; N 3.00 -2.99 5.33; Ti 0.00 -5.99 3.28; Ti -1.50 -4.49 5.31; Ti 1.50 -4.49 5.31; Ti -4.50 -1.49 5.31; Ti 4.50 -1.49 5.31; Cu 0.01 0.01 -7.37; Al -0.95 -3.96 -6.18; Al -3.95 0.97 -6.18; Al 3.97 -0.96 -6.18; Al 0.97 3.97 -6.18; Ti 0.01 0.01 7.43; N -1.49 -1.49 7.47; N -1.49 1.51 7.47; N 1.51 -1.49 7.47; N 1.51 1.51 7.47; Cu -5.99 0.00 -4.96; Ti -2.99 0.01 7.43; Ti 0.01 -2.99 7.43; Ti 0.01 3.01 7.43; Ti 3.01 0.01 7.43; N 0.00 -5.99 5.33; Cu -2.99 -2.99 -7.37; Cu -2.99 3.01 -7.37; Ti -2.99 -2.99 7.43; Ti -2.99 3.01 7.43; N -1.49 -4.49 7.47; N -4.49 -1.49 7.47; N -4.49 1.51 7.47; N 4.51 -1.49 7.47; Al -0.95 -2.03 -8.57; Al -2.04 0.96 -8.57; Al 2.05 -0.95 -8.57; Al 0.97 2.05 -8.57; Al -3.95 -0.95 -8.57; Al 0.96 -3.95 -8.57; Al -0.95 3.97 -8.57; Al 3.96 0.96 -8.57; Cu -5.99 0.01 -7.36; N 0.01 0.01 9.52; Ti -5.99 0.01 7.43; Cu 0.01 0.01 -9.76; Ti -1.50 -1.48 9.54; Ti -1.48 1.52 9.54; Ti 1.50 -1.50 9.54; Ti 1.52 1.50 9.54; N -2.99 0.01 9.50; N 0.01 -2.99 9.50; N 0.01 3.01 9.50; N 3.01 0.01 9.50; N -2.99 -2.99 9.52; N -2.99 3.01 9.52; Cu -2.99 -2.99 -9.76; Cu -2.99 3.01 -9.76; Ti -1.48 -4.48 9.54; Ti -4.48 1.50 9.54; Ti 4.50 -1.48 9.54; Ti -4.50 -1.50 9.54; Al -1.99 -0.99 -10.96; Al 1.01 -2.00 -10.96; Al -0.98 2.01 -10.96; Al 2.02 1.00 -10.96; N -5.99 0.01 9.52; Cu 0.01 0.01 11.44; Cu 0.01 -5.99 -9.75; Al -0.98 -3.99 -10.96; Al -3.99 1.00 -10.96; Al 4.01 -0.99 -10.96; Al 1.01 4.00 -10.96; Cu -2.99 -2.99 11.44; Cu -2.99 3.01 11.44; Cu -5.99 0.01 11.44"}, "run_times": ["relaxations with the learned potential PET-MAD, which propose the guest's sites, 3 runs (96 to 136 atoms): 49 to 140 s each on 16 vCPUs (AMD EPYC, Intel Xeon).", "r²SCAN relaxation, 12 runs (96 to 136 atoms): 94 to 544 s each on 8 vCPUs (AMD EPYC, AMD EPYC 9755, Intel Xeon, Intel Xeon 6975P-C).", "r²SCAN single point, with a search for lower electronic states, in the DFT code, 2 runs (96 atoms): 359 to 599 s each on 8 vCPUs (AMD EPYC, Intel Xeon).", "PBEsol stresses of the perfect crystal, for its lattice, in the DFT code (6 atoms): 51 s on 16 vCPUs (AMD EPYC).", "PBEsol single point, with a search for lower electronic states, in the DFT code, 2 runs (96 atoms): 145 to 186 s each on 8 vCPUs (AMD EPYC, Intel Xeon).", "RPBE stresses of the perfect crystal, for its lattice, in the DFT code (6 atoms): 49 s on 16 vCPUs (AMD EPYC).", "RPBE single point, with a search for lower electronic states, in the DFT code, 2 runs (96 atoms): 204 to 235 s each on 8 vCPUs (AMD EPYC, Intel Xeon).", "r²SCAN single point, with a search for lower electronic states, in the DFT code, 2 runs (136 atoms): 794 to 1,458 s each on 16 vCPUs (AMD EPYC, Intel Xeon).", "PBEsol single point, with a search for lower electronic states, in the DFT code, 2 runs (136 atoms): 371 to 384 s each on 16 vCPUs (AMD EPYC, Intel Xeon 6975P-C).", "RPBE single point, with a search for lower electronic states, in the DFT code, 2 runs (136 atoms): 289 to 401 s each on 16 vCPUs (AMD EPYC, Intel Xeon 6975P-C).", "r²SCAN single point, with a search for lower electronic states, in the DFT code (136 atoms): 48 s on one H200.", "r²SCAN single point, with a search for lower electronic states, in the DFT code, 2 runs (136 atoms): 51 to 59 s each on one H100.", "PBEsol single point, with a search for lower electronic states, in the DFT code, 2 runs (136 atoms): 30 to 37 s each on one H100.", "PBEsol single point, with a search for lower electronic states, in the DFT code (136 atoms): 27 s on one H200.", "RPBE single point, with a search for lower electronic states, in the DFT code, 2 runs (136 atoms): 28 s each on one H100.", "RPBE single point, with a search for lower electronic states, in the DFT code (136 atoms): 24 s on one H200."]}